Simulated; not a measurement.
{"formula": "LiAcBiH", "space_group": "P3m1", "property": "refractive index and optical absorption", "method": {"name": "r²SCAN by independent particles, moved to HSE06's gap, without excitons, local fields, phonons or spin–orbit coupling", "program": "dft", "known_error": "In our tests on 54 crystals with direct gaps over 1.2 eV, it missed the refractive index measured below the gap by 3% on average, while Abbe numbers were about a quarter too high, and absorption near the edge was often only half the measured."}, "notes": ["If p, d or f levels of Bi form a band edge, spin–orbit coupling mixes them, which can brighten a weak or forbidden transition, though not one that parity forbids, and can shrink the spread between polarisations.", "The onsets share the error of HSE06's gap. In our tests on 56 compounds of Tl, Pb or Bi, HSE06 without spin–orbit coupling missed the measured gap by 0.5 eV on average, and was usually too wide.", "The remaining notes are on the crystal's structure and ground state.", "Without spin–orbit coupling, the gap in r²SCAN of a compound of Pb, Bi or Po can be far wider than the real one, as it is in PbTe and Bi₂Te₃.", "With spin–orbit coupling a gap in r²SCAN is usually too narrow, so it needn't be nearer the real one than the gap without."], "caution": "Some of these results are doubtful; see the notes after them.", "values": {"refractive_index_at_long_wavelengths": 3.24, "electronic_permittivity": 10.5, "refractive_index_at_589_nm": 4.03, "refractive_index_at_589_nm_by_polarisation": {"across c": 3.98, "along c": 4.12}, "birefringence_at_long_wavelengths": 0.115, "birefringence_at_589_nm": 0.139, "abbe_number": null, "onset_of_direct_absorption_at_1_per_μm_eV": 2.26, "onset_above_band_gap_eV": 0.51, "onset_of_direct_absorption_at_10_per_μm_eV": 2.55, "direct_absorption_at_589_nm_per_μm": 0.2, "efficiency_of_an_ideal_solar_cell_0.5_μm_thick_by_direct_absorption_percent": 14.2}, "structure": {"cell": {"a": 4.652, "c": 4.719}, "sites": [["Li", "1a", 0, 0, 0], ["Ac", "1b", "1/3", "2/3", 0.4505], ["Bi", "1c", "2/3", "1/3", 0.9377], ["H", "1a", 0, 0, 0.4142]], "relaxed_in": "r²SCAN", "starting_structure": "a calculated one from the Alexandria database"}, "ground_state": {"method": "r²SCAN", "program": "dft", "energy_above_hull_meV_per_atom": 0, "magnetic_order": "none"}, "notes_on_the_results": {"notes": ["Every transition is moved up by 0.15 eV, which makes the least direct gap 1.75 eV, as in HSE06. That is also its band gap.", "The transition across r²SCAN's least direct gap, at Γ, is weak: its Kane energy 2|p|²/m is 0.04 eV, as a mean over polarisations (0.00 across c and 0.11 along c). The first transition at that point whose mean Kane energy is 1 eV or more lies 0.51 eV higher.", "Direct absorption that is under 1 per μm, but can still matter in a thick piece, begins at the least direct gap of 1.75 eV.", "Some polarisation reaches 1 per μm at 2.25 eV, and at 2.44 eV all of them do, a spread of 0.20 eV. By axis, it is first reached at 2.25 eV across c and 2.44 eV along c.", "Up to 9 eV, the mean ε₂, smoothed by 0.1 eV, has a peak of 21 at 2.8 eV.", "Light of 589 nm lies above the direct gap, so the index there is the real part of a complex one, which we haven't tested and which can change fast with the wavelength. The mean index rises by 1.4329 from 656 to 486 nm, for an Abbe number of 2.1, which doesn't count, since the crystal absorbs at or near those wavelengths.", "Sunlight (AM1.5G) offers 21.1 mA/cm² above the band gap of 1.75 eV, of which a film 500 nm thick on a mirror, with no reflection at its front, absorbs 10.8. With only the radiative loss of a perfect absorber with that gap, a film's efficiency would be 14.2%.", "Spin–orbit coupling, which is left out, narrows the least direct gap by 0.33 eV, and may move the onsets by as much. The absorption at 589 nm could then be much stronger. A solar cell's efficiency could be far from this one."]}, "run_times": {"this_property": ["HSE06 single point with band energies (4 atoms, 5×5×5 k-mesh, bands at 3 k-points): 20 s on 16 vCPUs (Intel Xeon).", "r²SCAN single point with independent-particle optics, 2 runs (4 atoms, 180 k-points): 6 s (1 k-point for the optics, 20 empty bands) and 1.9 min (30 empty bands, k·p interpolation between the k-points) on 4 vCPUs.", "Together these used 13 vCPU-minutes."]}}